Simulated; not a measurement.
{"formula": "CaCu3Sn2", "space_group": "C2/m", "property": "Bader charges", "method": {"name": "r²SCAN, with Bader's analysis of the density", "program": "our DFT code", "known_error": "In our tests on over 100 crystals, our DFT code's and VASP's mean charges of an element differed by 0.01 e in the median, and by about 0.3 e at most, in perchlorates, where our DFT code's match a calculation with all the electrons."}, "notes": ["Sites are numbered by element in the order of the structure's list, and are given only where an element's atoms differ by 0.05 e or more.", "A Bader charge is not an oxidation state: in a salt it's usually smaller, and in an alloy it also counts how the atoms share the space.", "Our own script averages the atoms' charges, and gives any maximum of the density on a bond between two like atoms of a non-metal or metalloid to those atoms.", "Electrons between the atoms, as in an electride, count as an atom's unless the density has a maximum there.", "The values leave out spin–orbit coupling."], "structure": {"cell": {"a": 16.482, "b": 4.31, "c": 7.502, "beta": 115.78}, "sites": [["Ca", "4i", 0.1507, 0, 0.0969], ["Cu", "4i", 0.0129, 0, 0.6693], ["Cu", "4i", 0.3003, 0, 0.5301], ["Cu", "4i", 0.4156, 0, 0.3803], ["Sn", "4i", 0.1814, 0, 0.6698], ["Sn", "4i", 0.4706, 0, 0.7875]], "relaxed_in": "r²SCAN", "starting_structure": "a calculated one from the Alexandria database"}, "values": {"mean_charges_e": {"Ca": 1.41, "Cu": -0.26, "Sn": -0.32}, "charges_of_unlike_sites_e": {"Cu1": -0.29, "Cu2": -0.34, "Cu3": -0.14}, "mean_basin_volumes_Å3": {"Ca": 15.5, "Cu": 15.6, "Sn": 28.8}}, "ground_state": {"method": "r²SCAN", "program": "our DFT code", "energy_above_hull_meV_per_atom": 70, "magnetic_order": "none"}, "run_times": {"this_property": ["Our DFT code, r²SCAN single point with Bader charges (12 atoms, 384 k-points): 42 s on 16 vCPUs (Intel Xeon)."]}}